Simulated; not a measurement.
{"formula": "La3Rh2Cu2Si4", "space_group": "Immm", "property": "electric field gradients and quadrupole couplings", "method": {"name": "r²SCAN", "program": "dft", "known_error": "In our tests on 74 crystals, 83 quadrupole couplings of various elements lay typically 10% from the measured ones, and within 25% four times in five, though small ones can be far off."}, "notes": ["The gradients are for atoms at rest. Vzz is the tensor's principal value of largest size. A coupling is the size of eQVzz/h, for the isotope's tabulated quadrupole moment Q (Stone, IAEA, INDC(NDS)-0833, 2021). A site's number counts its element's sites in the structure's order."], "values": {"sites": {"La1": {"Vzz_1e21_V_per_m2": 4.53, "asymmetry": 0.02, "isotope": "139La", "quadrupole_coupling_size_MHz": 22.6, "highest_NQR_line_MHz": 4.84}, "La2": {"Vzz_1e21_V_per_m2": 7.12, "asymmetry": 0.3, "isotope": "139La", "quadrupole_coupling_size_MHz": 35.4, "highest_NQR_line_MHz": 7.53}, "Rh": {"Vzz_1e21_V_per_m2": -2.76, "asymmetry": 0.23}, "Cu": {"Vzz_1e21_V_per_m2": 6.64, "asymmetry": 0.33, "Vzz_axis": "along b", "isotope": "63Cu", "quadrupole_coupling_size_MHz": 35.3, "highest_NQR_line_MHz": 18.0}, "Si1": {"Vzz_1e21_V_per_m2": 2.56, "asymmetry": 0.11}, "Si2": {"Vzz_1e21_V_per_m2": -0.7, "asymmetry": 0.17}}}, "structure": {"cell": {"a": 4.148, "b": 4.228, "c": 24.362}, "sites": [["La", "2a", 0, 0, 0], ["La", "4j", 0.5, 0, 0.147], ["Rh", "4i", 0, 0, 0.2491], ["Cu", "4j", 0.5, 0, 0.4024], ["Si", "4i", 0, 0, 0.45], ["Si", "4j", 0.5, 0, 0.3013]], "relaxed_in": "r²SCAN", "starting_structure": "a calculated one from the Open Quantum Materials Database"}, "ground_state": {"method": "r²SCAN", "program": "dft", "energy_above_hull_meV_per_atom": 0, "magnetic_order": "none"}, "notes_on_the_results": {"notes": ["By Löwdin's projections, Cu's d orbitals hold 9.67 electrons, and dxy + dx²−y² − (dxz + dyz)/2 − dz² is −0.04, with z along the axis of Vzz. These counts move charge from anions to cations, so they compare only between sites with like neighbours, and to about 0.03 electron. A positive imbalance makes Vzz more positive, but uneven p orbitals, which aren't counted, often outweigh it.", "At La1, La2, Rh, Si1 and Si2, a coarser mesh of k-points may change the gradient by up to a quarter, or by 0.04 × 10²¹ V/m² where it is small."]}, "run_times": {"this_property": ["r²SCAN single point with electric field gradients (11 atoms, 880 k-points): 25 s on 16 vCPUs (AMD EPYC).", "r²SCAN single point with electric field gradients (11 atoms, 400 k-points): 35 s on 4 vCPUs (AMD EPYC).", "r²SCAN single point (11 atoms, 400 k-points): 48 s on 4 vCPUs (AMD EPYC).", "Together these used 12 vCPU-minutes."]}}